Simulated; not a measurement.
{"formula": "LaIrO3", "space_group": "Pnma", "property": "Bader charges", "method": {"name": "r²SCAN, with Bader's analysis of the density", "program": "our DFT code", "known_error": "In our tests on over 100 crystals, our DFT code's and VASP's mean charges of an element differed by 0.01 e in the median, and by about 0.3 e at most, in perchlorates, where our DFT code's match a calculation with all the electrons."}, "notes": ["A Bader charge is not an oxidation state: in a salt it's usually smaller, and in an alloy it also counts how the atoms share the space.", "Our own script averages the atoms' charges, and gives any maximum of the density on a bond between two like atoms of a non-metal or metalloid to those atoms.", "The values leave out spin–orbit coupling.", "The remaining notes are on the crystal's structure and ground state.", "In our tests on compounds of Rh, Ir, Pd, Pt or Au with oxygen or a halogen, the gap in r²SCAN was typically 30 to 50% narrower than HSE06's, which may itself be too wide."], "values": {"mean_charges_e": {"La": 2.15, "Ir": 1.37, "O": -1.17}, "mean_basin_volumes_Å3": {"La": 17.0, "Ir": 13.3, "O": 11.1}}, "structure": {"cell": {"a": 5.897, "b": 7.928, "c": 5.446}, "sites": [["La", "4c", 0.0715, 0.25, 0.4775], ["Ir", "4a", 0, 0, 0], ["O", "4c", 0.4703, 0.25, 0.6044], ["O", "8d", 0.1978, 0.5509, 0.6866]], "relaxed_in": "r²SCAN", "starting_structure": "a calculated one from the Alexandria database"}, "ground_state": {"method": "r²SCAN", "program": "our DFT code", "energy_above_hull_meV_per_atom": 75, "magnetic_order": "none"}, "run_times": {"this_property": ["Our DFT code, r²SCAN single point with Bader charges (20 atoms, 150 k-points): 49 s on 4 vCPUs (Intel Xeon)."]}}